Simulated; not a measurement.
{"formula": "V2FeNi", "space_group": "P4/mmm", "property": "Bader charges", "method": {"name": "r²SCAN, with Bader's analysis of the density", "program": "our DFT code", "known_error": "In our tests on over 100 crystals, our DFT code's and VASP's mean charges of an element differed by 0.01 e in the median, and by about 0.3 e at most, in perchlorates, where our DFT code's match a calculation with all the electrons."}, "notes": ["A Bader charge is not an oxidation state: in a salt it's usually smaller, and in an alloy it also counts how the atoms share the space.", "Our own script averages the atoms' charges, and gives any maximum of the density on a bond between two like atoms of a non-metal or metalloid to those atoms.", "Electrons between the atoms, as in an electride, count as an atom's unless the density has a maximum there.", "The remaining notes are on the crystal's structure and ground state.", "r²SCAN puts the magnetic metals Cr, Fe and Co too low in energy beside many of their compounds, so one that has been made can seem unstable, most of all where that element is among its competing phases.", "r²SCAN can give a metal moments that are too large, or that the real one lacks, and can choose the wrong order."], "caution": "The crystal's structure or ground state is in some doubt; see the notes after the results.", "structure": {"cell": {"a": 2.963, "c": 5.676}, "sites": [["V", "2g", 0, 0, 0.2492], ["Fe", "1c", 0.5, 0.5, 0], ["Ni", "1d", 0.5, 0.5, 0.5]], "relaxed_in": "r²SCAN", "starting_structure": "a calculated one from the Alexandria database"}, "values": {"mean_charges_e": {"V": 0.89, "Fe": -0.79, "Ni": -1.0}, "mean_basin_volumes_Å3": {"V": 10.5, "Fe": 14.4, "Ni": 14.5}}, "ground_state": {"method": "r²SCAN", "program": "our DFT code", "energy_above_hull_meV_per_atom": 131, "magnetic_order": "ferrimagnetic"}, "notes_on_the_results": {"notes": ["The remaining notes are on the crystal's structure and ground state.", "The crystal's relaxation moved far from the starting structure."]}, "run_times": {"this_property": ["Our DFT code, r²SCAN single point with Bader charges (4 atoms, 4,096 k-points, spin-polarised): 3.0 min on 4 vCPUs (Intel Xeon)."]}}